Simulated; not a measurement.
{"formula": "AgCuAl2S4", "space_group": "I-42m", "property": "point defect", "of": {"defect": "N on S's site"}, "method": {"name": "DD-RSH-CAM supercell at one k-point, with the atoms held where r²SCAN left them after a search in PBEsol, and corrected for its size", "program": "VASP 6.6.1, with our DFT code for the band gap and the permittivities, and pydefect 0.10.1 for the correction", "known_error": "Four deep acceptors' levels were 0.4 to 1.2 eV deeper than measured."}, "notes": ["Charges from +1 to −1 were calculated, in a supercell of 48 atoms whose images lie 10.1 Å apart. There, at one mean-value k-point, away from Γ, VASP relaxed nine defect structures with PBEsol, and then, with r²SCAN, the best at each charge that the defect held. A relaxation stops, often at its first step in the second functional, once it is predicted to gain under 4 meV more in the first or 8 meV in the second, and that gain is counted. One that runs out of steps may have up to 50 meV left. The size correction (after Kumagai and Oba) uses a static permittivity of 7.4 to 7.9 by axis.", "Only the nearest neighbours are listed, so longer bonds may be left out.", "The remaining notes are on the crystal's structure and ground state.", "r²SCAN puts Cu's and Ag's filled d levels too high, so such a compound's gap is typically 0.6 to 1.1 eV too narrow, and can close."], "values": {"host_band_gap_eV": 3.29, "stable_charges": [0, -1], "further_charges_may_be_stable": true, "transition_levels": [{"charges": "0/-1", "above_valence_band_eV": 1.77, "below_conduction_band_eV": 1.52}]}, "structure": {"cell": {"a": 5.307, "c": 11.192}, "sites": [["Ag", "2a", 0, 0, 0], ["Cu", "2b", 0, 0, 0.5], ["Al", "4d", 0, 0.5, 0.25], ["S", "8i", 0.2329, 0.2329, 0.3651]], "relaxed_in": "r²SCAN", "starting_structure": "a calculated one from the Alexandria database"}, "ground_state": {"method": "r²SCAN", "program": "our DFT code", "energy_above_hull_meV_per_atom": 39, "magnetic_order": "none"}, "notes_on_the_results": {"notes": ["VASP then ran DD-RSH-CAM on three of the defect's structures and on the perfect cell, with the atoms held. Those are the states that were stable in r²SCAN or might become so, and the hybrid hasn't tested any other charge. The valence-band top is the perfect cell's highest level, moved by r²SCAN's step from its k-point to the true top, and the gap of 3.3 eV is DD-RSH-CAM's by our DFT code. DD-RSH-CAM's share of exact exchange falls from 100% at short range to 18% at long range, which is the inverse of the crystal's electronic permittivity, and is half way between at 0.4 Å. In our tests DD-RSH-CAM gives Cu₂O its measured gap, but makes those of CuCl, CuBr and CuI 0.5 to 0.8 eV too wide.", "As the Fermi level rises through the gap, the defect's charge goes from 0 to −1. (0/−1) lies 1.77 eV above the valence-band top and 1.52 eV below the conduction-band bottom. No positive state was found to be stable in the gap (but no starting structure put a second hole into the first one's distortion).", "Counting from the valence-band top, the study from r²SCAN's energies, in HSE06's gap of 2.6 eV, has (0/−1) at 0.89 eV. That puts (0/−1) 1.69 eV below HSE06's conduction-band bottom. That study's energy at a charge of 0 isn't plain r²SCAN's, whose self-interaction tends to spread a carrier. The trapped hole's energy is taken from its orbital, as calculated in the same structure without that carrier.", "At a charge of −1, it has 2 Al at 1.82 Å, 1 Cu at 2.00 Å and 1 Ag at 2.25 Å, where S had 2 Al at 2.28 Å, 1 Cu at 2.31 Å and 1 Ag at 2.51 Å, and lies 0.3 Å off the site. At a charge of 0, with one unpaired electron and 84% of the atoms' spin on one Cu, it has 2 Al at 1.87 Å, 1 Cu at 1.92 Å and 1 Ag at 2.23 Å, where S had 2 Al at 2.28 Å, 1 Cu at 2.31 Å and 1 Ag at 2.51 Å, and lies 0.3 Å off the site.", "With self-interaction taken out, the study in r²SCAN traps a hole 0.89 eV from the valence-band top, at a charge of 0. Methods can differ by half an eV or more on such a carrier, even on one structure."]}, "run_times": {"this_property": ["Our DFT code, r²SCAN DFPT permittivity and Born charges with their ground state (8 atoms, 5×5×5 k-mesh, further k-points of its own for the field's response): 16 s on 16 vCPUs (AMD EPYC).", "Our DFT code, RPA@r²SCAN dielectric matrix at one q-point with its ground state (8 atoms, 4 k-points, 657 empty bands, 150 eV screening cutoff): 11 s on 16 vCPUs (AMD EPYC).", "Our DFT code, DD-RSH-CAM single point (8 atoms, 75 k-points): 26 s on 16 vCPUs (AMD EPYC).", "Our DFT code, DD-RSH-CAM's screened stand-in single point with band energies (8 atoms, 75 k-points, bands at 2 k-points): 45 s on 16 vCPUs (AMD EPYC).", "Our DFT code, r²SCAN single point (8 atoms, 75 k-points): 5 s on 4 vCPUs (Intel Xeon 6975P-C).", "Our DFT code, HSE06 single point with band energies (8 atoms, 75 k-points, bands at 2 k-points): 33 s on 16 vCPUs (AMD EPYC).", "Our DFT code, r²SCAN single point with band energies (8 atoms, 147 k-points, bands at 4 k-points): 4 s on 4 vCPUs (Intel Xeon 6975P-C).", "Our DFT code, r²SCAN DFPT Γ-point phonons, permittivity and Born charges with their ground state (8 atoms, 5×5×5 k-mesh, further k-points of its own for the field's response): 32 s on 16 vCPUs (AMD EPYC).", "pydefect, finite-size charge corrections, 16 runs: 2 to 3 s each on 4 vCPUs, summing to 41 s.", "Its runs, timed or not, include those on the perfect crystal, and the semilocal search for the defect's structures."]}}